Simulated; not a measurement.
{"formula": "Cu3In3SiSe8", "space_group": "P-4", "property": "surface energy and band edges", "of": {"face": "(1 0 2)", "terminations": ["In2Se3, with Cu at 0.21 Å beneath it as cut", "InSe2, with CuSiSe at 0.15 Å beneath it as cut"]}, "method": {"name": "r²SCAN+rVV10 on a slab, with HSE06 for the band edges that are marked so", "program": "dft", "known_error": "We haven't tested such a face's values against measurement."}, "notes": ["The surface stress is rough: in our test on one face of a metal, it went from 0.8 to 1.9 N/m with the mesh and the thickness.", "The cut breaks 3.3 Cu–Se (2.41 to 2.42 Å), 3.3 In–Se (2.60 to 2.61 Å) and 1.1 Si–Se (2.30 Å) bonds per nm², for the two new faces together.", "The slab's two sides differ, so its energy and stress are their means, and any pair of numbers is in the order of the terminations.", "The slab is bare and stoichiometric. A learned potential (PET-OMat) chose its cut and starting positions, from which r²SCAN+rVV10 relaxed it, with its middle held. A reconstruction may have been missed.", "The remaining notes are on the crystal's structure and ground state.", "r²SCAN+rVV10 puts Cu's and Ag's filled d levels too high, so such a compound's gap is typically 0.6 to 1.1 eV too narrow, and can close."], "caution": "Some of these results are doubtful; see the notes after them.", "values": {"mean_surface_energy_J_per_m2": 0.66, "ionisation_energy_eV": null, "electron_affinity_eV": null, "mean_tensile_surface_stress_averaged_over_directions_N_per_m": 0.3, "outer_atoms_move_out_from_slab_middle_A": [{"Se": {"least": -0.03, "greatest": 0.2}, "In": {"least": -0.69, "greatest": -0.47}}, {"Se": {"least": -0.01, "greatest": 0.28}, "In": -1.12}]}, "structure": {"cell": {"a": 5.76, "c": 10.985}, "sites": [["Cu", "1a", 0, 0, 0], ["Cu", "2g", 0, 0.5, 0.2668], ["In", "1c", 0.5, 0.5, 0], ["In", "2g", 0, 0.5, 0.7353], ["Si", "1b", 0, 0, 0.5], ["Se", "4h", 0.2211, 0.2524, 0.1327], ["Se", "4h", 0.2316, 0.7394, 0.3986]], "relaxed_in": "r²SCAN+rVV10", "starting_structure": "a calculated one from the Materials Project", "slab": {"atoms": 75, "thickness_A": 19.9, "surface_cell": {"a": 5.76, "b": 15.92, "gamma": 90.0}}}, "ground_state": {"method": "r²SCAN+rVV10", "program": "dft", "energy_above_hull_meV_per_atom": 6, "magnetic_order": "none"}, "notes_on_the_results": {"notes": ["Once relaxed, the slab seems to have an electric field inside, which tilts its levels from one face to the other. So its levels are unreliable, and aren't given as values.", "Relaxing moves In atoms by up to 1.3 Å, so the values are of a face that has rearranged, and may no longer end as it was cut.", "The slab has next to no gap, because its faces have states of their own or charge passes between them. Moments or a larger reconstruction could open a gap and lower the energy.", "Another cut of this face gives 0.64 J/m², as the mean of its two sides."]}, "run_times": {"this_property": ["The learned potential PET-OMat, first guess at the structure, which DFT may not use (15 atoms): 12 s on 4 vCPUs (AMD EPYC).", "The learned potential PET-OMat, screening and relaxations of candidate slabs, 4 runs (at most 128 atoms): from 2.0 min (1 face) to 11 min (13 faces) on 16 vCPUs, summing to 20 min.", "r²SCAN+rVV10 single point, 28 runs: from 27 s (45 atoms, 4 k-points, cell with vacuum) to 22 min (120 atoms, 25 k-points, cell with vacuum) on 16 vCPUs, summing to 2.0 h.", "r²SCAN+rVV10 single point, 3 runs (15 atoms): from 71 s (108 k-points) to 87 s (90 k-points) on 4 vCPUs (Intel Xeon), summing to 4.1 min.", "r²SCAN+rVV10 relaxation in a fixed cell, 10 runs (cell with vacuum): from 83 s (45 atoms, 8 k-points, 5 steps) to 9.8 min (75 atoms, 21 k-points, 6 steps) on 16 vCPUs, summing to 52 min.", "r²SCAN+rVV10 single point with band energies, 4 runs (cell with vacuum): from 3.9 min (90 atoms, 10 k-points, bands at 13 k-points) to 14 min (75 atoms, 40 k-points, bands at 22 k-points) on 16 vCPUs, summing to 39 min.", "r²SCAN+rVV10 single point with band energies (15 atoms, 75 k-points, bands at 1 k-point): 32 s on 4 vCPUs (Intel Xeon).", "HSE06 single point, 5 runs: from 72 s (15 atoms, 75 k-points) to 19 min (45 atoms, 8 k-points, cell with vacuum) on 16 vCPUs, summing to 40 min.", "Together these used 72 vCPU-hours.", "These runs were for 6 cuts of its faces together."]}}